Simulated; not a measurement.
{"series": "A metal's adatom takes a ligand from the terrace and desorbs (the metal and its face: Rh on Rh(111); the element that it takes: Cl; its other ligands, which are O atoms: 0; the atoms of that element on the cell's terrace: 6)", "what_changes": "the atoms of that element that it already has", "about": "These values are gathered from the members' own records, and the series may have further members that aren't given here. A pair of members is compared in the methods that have both. The methods disagree on it if two put it in opposite orders, each by more than any stated margin, and it's otherwise too close to tell if one is within that margin. Signs are counted likewise. A percentage is null where the mean size is within the margin. Agreement between methods doesn't show that they're right.", "quantities": [{"quantity": "the reaction energy of the ligand's uptake, to the lowest adsorbed product found, in eV", "methods_and_checks": ["Plane-wave PAW DFT on slabs in the DFT code, with no zero-point terms. A learned potential proposed the structures, r²SCAN+rVV10 converged them, and any other method is a single point on those. This sort of step hasn't been checked against measurements. In a related check of 14 measured bonds of H, O, Cl and I atoms to metals, r²SCAN+rVV10 overbound by a mean 12% (28% in the four with a halogen), where RPBE erred by 5%. The methods' agreement is therefore also counted without them."], "members": [{"member": "1", "note": "Its own record lists a doubt.", "r²SCAN+rVV10": -0.97, "rev-vdW-DF2": -0.87, "RPBE": -0.62}, {"member": "2", "note": "Its own record lists a doubt.", "r²SCAN+rVV10": -0.22, "rev-vdW-DF2": -0.14, "RPBE": -0.14}], "agreement": {"margin": 0.03, "all methods but RPBE": {"on_each_member's_sign": {"agree": 2, "disagree": 0}, "on_each_pair's_order": {"agree": 1, "disagree": 0}}, "all methods": {"on_each_member's_sign": {"agree": 2, "disagree": 0}, "on_each_pair's_order": {"agree": 1, "disagree": 0}}, "rev-vdW-DF2 against r²SCAN+rVV10": {"on_each_member's_sign": {"agree": 2, "disagree": 0}, "on_each_pair's_order": {"agree": 1, "disagree": 0}, "mean_difference": 0.09, "mean_absolute_difference_as_percent_of_the_mean_size": 15.1, "mean_absolute_difference_in_changes_between_members_as_percent_of_their_mean_size": 2.7}, "RPBE against r²SCAN+rVV10": {"on_each_member's_sign": {"agree": 2, "disagree": 0}, "on_each_pair's_order": {"agree": 1, "disagree": 0}, "mean_difference": 0.215, "mean_absolute_difference_as_percent_of_the_mean_size": 36.1, "mean_absolute_difference_in_changes_between_members_as_percent_of_their_mean_size": 36.0}}}, {"quantity": "the desorption energy of the lowest adsorbed product found, in eV", "methods_and_checks": ["Plane-wave PAW DFT on slabs in the DFT code, with no zero-point terms. A learned potential proposed the structures, r²SCAN+rVV10 converged them, and any other method is a single point on those. This sort of step hasn't been checked against measurements. In a related check of 14 measured bonds of H, O, Cl and I atoms to metals, r²SCAN+rVV10 overbound by a mean 12% (28% in the four with a halogen), where RPBE erred by 5%. The methods' agreement is therefore also counted without them."], "members": [{"member": "1", "note": "Its own record lists a doubt.", "r²SCAN+rVV10": 4.05, "rev-vdW-DF2": 3.95, "RPBE": 2.16}, {"member": "2", "note": "Its own record lists a doubt.", "r²SCAN+rVV10": 4.0, "rev-vdW-DF2": 3.68, "RPBE": 1.47}], "agreement": {"margin": 0.03, "all methods but RPBE": {"on_each_member's_sign": {"agree": 2, "disagree": 0}, "on_each_pair's_order": {"agree": 1, "disagree": 0}}, "all methods": {"on_each_member's_sign": {"agree": 2, "disagree": 0}, "on_each_pair's_order": {"agree": 1, "disagree": 0}}, "rev-vdW-DF2 against r²SCAN+rVV10": {"on_each_member's_sign": {"agree": 2, "disagree": 0}, "on_each_pair's_order": {"agree": 1, "disagree": 0}, "mean_difference": -0.21, "mean_absolute_difference_as_percent_of_the_mean_size": 5.2, "mean_absolute_difference_in_changes_between_members_as_percent_of_their_mean_size": 440.0}, "RPBE against r²SCAN+rVV10": {"on_each_member's_sign": {"agree": 2, "disagree": 0}, "on_each_pair's_order": {"agree": 1, "disagree": 0}, "mean_difference": -2.21, "mean_absolute_difference_as_percent_of_the_mean_size": 54.9, "mean_absolute_difference_in_changes_between_members_as_percent_of_their_mean_size": 1280.0}}}, {"quantity": "the reaction energy, to the product in the gas, in eV", "methods_and_checks": ["Plane-wave PAW DFT on slabs in the DFT code, with no zero-point terms. A learned potential proposed the structures, r²SCAN+rVV10 converged them, and any other method is a single point on those. This sort of step hasn't been checked against measurements. In a related check of 14 measured bonds of H, O, Cl and I atoms to metals, r²SCAN+rVV10 overbound by a mean 12% (28% in the four with a halogen), where RPBE erred by 5%. The methods' agreement is therefore also counted without them."], "members": [{"member": "1", "note": "Its own record lists a doubt.", "r²SCAN+rVV10": 3.08, "rev-vdW-DF2": 3.08, "RPBE": 1.54}, {"member": "2", "note": "Its own record lists a doubt.", "r²SCAN+rVV10": 3.78, "rev-vdW-DF2": 3.55, "RPBE": 1.33}], "agreement": {"margin": 0.03, "all methods but RPBE": {"on_each_member's_sign": {"agree": 2, "disagree": 0}, "on_each_pair's_order": {"agree": 1, "disagree": 0}}, "all methods": {"on_each_member's_sign": {"agree": 2, "disagree": 0}, "on_each_pair's_order": {"agree": 0, "disagree": 1}}, "rev-vdW-DF2 against r²SCAN+rVV10": {"on_each_member's_sign": {"agree": 2, "disagree": 0}, "on_each_pair's_order": {"agree": 1, "disagree": 0}, "mean_difference": -0.115, "mean_absolute_difference_as_percent_of_the_mean_size": 3.4, "mean_absolute_difference_in_changes_between_members_as_percent_of_their_mean_size": 32.9}, "RPBE against r²SCAN+rVV10": {"on_each_member's_sign": {"agree": 2, "disagree": 0}, "on_each_pair's_order": {"agree": 0, "disagree": 1}, "mean_difference": -1.99, "mean_absolute_difference_as_percent_of_the_mean_size": 58.2, "mean_absolute_difference_in_changes_between_members_as_percent_of_their_mean_size": 130.0}}}]}